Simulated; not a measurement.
{"formula": "CuAu6In", "space_group": "Amm2", "property": "electric field gradients and quadrupole couplings", "method": {"name": "r²SCAN", "program": "dft", "known_error": "These runs use's own PAW data, which differ from the ground state's."}, "notes": ["The gradients are for atoms at rest. Vzz is the tensor's principal value of largest size. A coupling is the size of eQVzz/h, for the isotope's tabulated quadrupole moment Q (Stone, IAEA, INDC(NDS)-0833, 2021). A site's number counts its element's sites in the structure's order.", "Spin–orbit coupling is left out, which can move the gradients at and beside Au and In. In our tests it moved some heavy elements' by next to nothing, and Bi's in Bi₂Se₃ by over half."], "caution": "Some of these results are doubtful; see the notes after them.", "values": {"sites": {"Cu": {"Vzz_1e21_V_per_m2": 1.47, "asymmetry": 0.41, "isotope": "63Cu", "quadrupole_coupling_size_MHz": 7.81, "highest_NQR_line_MHz": 4.02}, "Au1": {"Vzz_1e21_V_per_m2": 6.9, "asymmetry": 0.28, "Vzz_axis": "along a", "isotope": "197Au", "quadrupole_coupling_size_MHz": 91.2, "highest_NQR_line_MHz": 46.2}, "Au2": {"Vzz_1e21_V_per_m2": 1.53, "asymmetry": 0.88, "Vzz_axis": "along a", "isotope": "197Au", "quadrupole_coupling_size_MHz": 20.2, "highest_NQR_line_MHz": 11.3}, "Au3": {"Vzz_1e21_V_per_m2": -5.0, "asymmetry": 0.57, "Vzz_axis": "at 60° to its shortest bond (to Cu)", "isotope": "197Au", "quadrupole_coupling_size_MHz": 66.1, "highest_NQR_line_MHz": 34.8}, "Au4": {"Vzz_1e21_V_per_m2": 7.85, "asymmetry": 0.27, "Vzz_axis": "at 56° to its shortest bond (to Cu)", "isotope": "197Au", "quadrupole_coupling_size_MHz": 104, "highest_NQR_line_MHz": 52.5}, "In": {"Vzz_1e21_V_per_m2": -1.37, "asymmetry": 0.61, "isotope": "115In", "quadrupole_coupling_size_MHz": 25.7, "highest_NQR_line_MHz": 4.14}}}, "structure": {"cell": {"a": 3.977, "b": 8.349, "c": 8.344}, "sites": [["Cu", "2a", 0, 0, 0], ["Au", "2a", 0, 0, 0.4831], ["Au", "2b", 0.5, 0, 0.2328], ["Au", "4d", 0, 0.2495, 0.7307], ["Au", "4e", 0.5, 0.2291, 0.978], ["In", "2b", 0.5, 0, 0.7295]], "relaxed_in": "r²SCAN", "starting_structure": "a calculated one from the Alexandria database"}, "ground_state": {"method": "r²SCAN", "program": "dft", "energy_above_hull_meV_per_atom": 25, "magnetic_order": "none"}, "notes_on_the_results": {"notes": ["At Au2, a coarser mesh of k-points changes the gradient by 13%.", "By Löwdin's projections in the DFT code, Au1's d orbitals hold 9.75 electrons, and dxy + dx²−y² − (dxz + dyz)/2 − dz² is +0.01, with z along the axis of Vzz; Au3's d orbitals hold 9.74 electrons, and dxy + dx²−y² − (dxz + dyz)/2 − dz² is −0.02, with z along the axis of Vzz; Au4's d orbitals hold 9.74 electrons, and dxy + dx²−y² − (dxz + dyz)/2 − dz² is +0.03, with z along the axis of Vzz. These counts move charge from anions to cations, so they compare only between sites with like neighbours, and to about 0.03 electron. A positive imbalance makes Vzz more positive, but uneven p orbitals, which aren't counted, often outweigh it.", "The gradient at Au1, Au2, Au3 and Au4 is less sure than the known error says. Those of linear gold(I) were 11 to 38% too small, and those of square-planar gold(III) up to 1.9 mm/s off, most of all where the measured one is near zero.", "At Cu and In, a coarser mesh of k-points may change the gradient by up to a quarter, or by 0.04 × 10²¹ V/m² where it is small.", "Where the asymmetry is near 1, Vzz's sign and axis say little."]}, "run_times": {"this_property": ["r²SCAN single point with electric field gradients (8 atoms, 2,744 k-points): 2.3 min on 4 vCPUs (Intel Xeon).", "r²SCAN single point with electric field gradients on a coarser k-mesh as a check (8 atoms, 1,440 k-points): 3.5 min on 4 vCPUs (Intel Xeon).", "r²SCAN single point (8 atoms, 576 k-points): 58 s on 4 vCPUs (AMD EPYC).", "Together these used 27 vCPU-minutes."]}}